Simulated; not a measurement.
{"formula": "K2CeScS4", "space_group": "P2/m", "property": "effective masses", "method": {"name": "r²SCAN+rVV10 without spin–orbit coupling or phonons, as the bare bands' conductivity masses, averaged over each edge's carriers at 300 K", "program": "The DFT code and BoltzTraP2 26.3.1", "known_error": "We have no test on magnets or on bands as narrow as its holes', whose masses depend strongly on the functional, and whose real carriers often hop as small polarons."}, "notes": ["A carrier's mass is the harmonic mean over directions.", "The distance to the next band is the least at one k-point, among the states within 0.1 eV of the edge.", "A density-of-states mass is that of one band with both spins which would hold as many carriers.", "The moments are held in their order, which a real crystal may have lost at 300 K. Another order, even of nearly the same energy, can halve or double a heavy mass.", "Values are capped at 50 mₑ. A heavier mass is only rough, and the interpolation's noise can make it far too light.", "Coordinates of k are in the reciprocal axes of the conventional cell.", "The remaining notes are on the crystal's structure and ground state.", "r²SCAN leaves the 4f electron of trivalent Ce at the Fermi level, which can make an insulator a metal. A partly filled 4f shell has several states in r²SCAN, and a calculation can end in one that is up to 0.1 eV per atom above the lowest.", "Beside the open 4f shell of trivalent Ce, Eu or Yb, the gap in r²SCAN+rVV10 usually opens at the 4f levels, and was 4 to 8 times too narrow in our tests on five oxides.", "r²SCAN+rVV10 can choose the wrong magnetic order, or give one to a crystal that really has none."], "caution": "Some of these results are doubtful; see the notes after them.", "structure": {"cell": {"a": 6.97, "b": 4.017, "c": 7.605, "beta": 107.61}, "sites": [["K", "1a", 0, 0, 0], ["K", "1e", 0.5, 0.5, 0], ["Ce", "1f", 0, 0.5, 0.5], ["Sc", "1g", 0.5, 0, 0.5], ["S", "2m", 0.2567, 0, 0.7055], ["S", "2n", 0.2856, 0.5, 0.3027]], "relaxed_in": "r²SCAN+rVV10", "starting_structure": "a calculated one from the Alexandria database"}, "values": {"electron_mass_mₑ": 0.82, "electron_masses_by_direction_mₑ": {"along b": 0.67, "at 3° from a": 0.78, "at 3° from the normal to the ab plane": 1.2}, "electron_density_of_states_mass_mₑ": 0.74, "effective_density_of_conduction_states_at_300_K_per_cm3": 1.6e+19, "conduction_bottom_at": "zone-boundary point k = (0.5, 0.5, −0.5)", "distance_to_the_next_conduction_band_of_its_spin_eV": 0.11, "distance_to_the_conduction_bottom_of_the_other_spin_eV": 0.06, "hole_mass_mₑ": 32, "hole_masses_by_direction_mₑ": {"along b": 11, "along c": "over 50", "normal to the bc plane": "over 50"}, "hole_density_of_states_mass_mₑ": 13, "effective_density_of_valence_states_at_300_K_per_cm3": 1.2e+21, "valence_top_at": "zone-boundary point k = (0, 0.5, 0)", "distance_to_the_next_valence_band_of_its_spin_eV": 1.95, "distance_to_the_valence_top_of_the_other_spin_eV": 1.99}, "ground_state": {"method": "r²SCAN+rVV10", "program": "dft", "energy_above_hull_meV_per_atom": 35, "magnetic_order": "ferromagnetic", "kind_of_order_is_decided_in_this_method": false}, "notes_on_the_results": {"notes": ["The valence band comes within 0.02 eV of its top at the zone-boundary point k = (0.5, 0.5, −0.5) too.", "Holes, whose edge lies at the zone-boundary point k = (0, 0.5, 0): 11.1 mₑ along b, 380 along c and 610 normal to the bc plane, with a harmonic mean of 31.9. Their band comes within 0.02 eV of that edge at the zone-boundary point k = (0.5, 0.5, −0.5), where the gap counts as direct. Their density-of-states mass, that of one band with both spins which would hold as many carriers as all their valleys do, is 13.3 mₑ. At the edge's own wavevector, the next band of its spin lies 2.44 eV lower. Among the states within 0.1 eV of the edge, that vertical distance falls to about 1.95 eV. The other spin's edge lies about 1.99 eV lower.", "The gap of these bands, 0.34 eV, is well under HSE06's, 2.52, so their edges may be other states than the real ones, or have other shapes.", "The conduction band may be cerium's 4f, which r²SCAN misplaces.", "The remaining notes are on the crystal's structure and ground state.", "The magnetic order is undecided, since the lowest states are too close to rank with confidence.", "The gap depends on the order: in r²SCAN+rVV10 and on the same k-points, another state, with opposed spins and no net moment, has a gap that is 0.05 eV wider."]}, "run_times": {"this_property": ["r²SCAN+rVV10 single point with band energies, 5 runs (8 atoms, 256 k-points, spin-polarised): from 90 s (bands at 320 k-points) to 2.2 min (bands at 261 k-points) on 16 vCPUs (Intel Xeon), summing to 8.4 min.", "BoltzTraP2, band interpolation and Boltzmann transport (8 atoms, 5 bands, 564 irreducible k-points): 8 s on 4 vCPUs (AMD EPYC).", "Together these used 2.2 vCPU-hours."]}}